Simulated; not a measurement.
{"formula": "BaTiO3", "space_group": "Amm2", "property": "band gap's change with temperature", "method": {"name": "the non-adiabatic theory of Allen, Heine and Cardona, with r²SCAN's electrons and harmonic phonons from displaced atoms in a supercell", "program": "VASP 6.6.1, with our DFT code for the Born charges and the electronic permittivity; UPET 0.3.1 for the learned potentials; phonopy 4.13.0 to test the phonons; and our own scripts for the force constants, the longest polar waves and Fröhlich's estimate", "known_error": "In our tests on tetrahedral group IV, III–V and II–VI semiconductors, 12 slopes near 300 K were typically 12% off measurement, mostly too gentle, and 15 zero-point shifts 40% off (most against the values in Miglio et al., arXiv:2011.12765), mostly too large in size, but other crystals may err far more: in LiH the method missed nearly all of the gap's measured fall from 0 to 300 K."}, "notes": ["Each shift, and each change of the cell, is from the static crystal, whose atoms are at rest. A band edge's shift is positive upward in energy. The edges' wave vectors are the ground state's, and a real or warm crystal may order its valleys otherwise. Excitons, spin–orbit coupling and the phonons' anharmonicity are left out.", "The phonons were calculated in one supercell, of 160 atoms and with one wave vector for its electrons, and interpolated to a mesh of 24×20×20, with a correction for longer polar waves.", "A broadening of the levels by 20 meV leaves the polar phonons' part of the slope unsure by about 20%, and usually too steep.", "The interpolation has the atoms' dipoles but not their quadrupoles, which overstates the piezoelectric coupling to sound, and can steepen the gap's fall by a few hundredths of a meV/K.", "Fröhlich's binding, αħω, is what the field of the polar phonons alone would give a carrier at its band edge, and is only for comparison. Its mass is the square of the mean of √m over directions and over the edge's bands, a polar phonon's energy from the edge.", "A band edge's k is in the reciprocal vectors of the cell that is given.", "The remaining notes are on the crystal's structure and ground state.", "The gap in r²SCAN is typically 20 to 30% too narrow, by our tests."], "caution": "Some of these results are doubtful; see the notes after them.", "values": {"slope_at_300_K_meV_per_K": null, "zero_point_shift_meV": null, "shift_at_300_K_meV": null, "change_from_0_to_300_K_meV": null, "band_gap_at_300_K_in_r²SCAN_eV": null, "by_vibrations_at_a_fixed_lattice": {"slope_at_300_K_meV_per_K": -0.2, "zero_point_shift_meV": -414, "shift_at_300_K_meV": -421}, "valence_edge_at_a_fixed_lattice": {"at": "the zone-boundary point k = (0.5, 0, 1)", "slope_at_300_K_meV_per_K": 0.19, "zero_point_shift_meV": 238, "shift_at_300_K_meV": 260}, "conduction_edge_at_a_fixed_lattice": {"at": "Γ", "slope_at_300_K_meV_per_K": 0.0, "zero_point_shift_meV": -176, "shift_at_300_K_meV": -162}, "frohlich_coupling": {"hole": 3.6, "electron": 2.5}, "frohlich_binding_meV": {"hole": 255, "electron": 176}, "frohlich_mass_m_e": {"hole": 2.0, "electron": 0.94}, "mean_electronic_permittivity": 5.3, "mean_static_permittivity": null, "mean_polar_phonon_meV": 72, "mean_phonon_meV": 40, "rms_displacement_along_one_axis_pm": {"O": {"0 K": 5.6, "300 K": 7.7}, "Ti": {"0 K": 3.9, "300 K": 6.6}, "Ba": {"0 K": 3.3, "300 K": 6.9}}}, "measured": ["Measured on BaTiO3 (P4mm): electronic permittivity 5.8 (square of refractive index).", "Measured on BaTiO3 (P4mm): electronic permittivity 5.76 (square of refractive index)."], "structure": {"cell": {"a": 3.963, "b": 5.716, "c": 5.749}, "sites": [["Ba", "2a", 0, 0, 0], ["Ti", "2b", 0.5, 0, 0.4844], ["O", "2a", 0, 0, 0.5181], ["O", "4e", 0.5, 0.243, 0.2713]], "relaxed_in": "r²SCAN", "starting_structure": "a measured one from the Crystallography Open Database"}, "ground_state": {"method": "r²SCAN", "program": "our DFT code", "energy_above_hull_meV_per_atom": 0, "band_gap_eV": 2.66, "magnetic_order": "none"}, "notes_on_the_results": {"notes": ["Relaxed again for the vibrations, in the same cell, the atoms move by up to 0.01 Å.", "The thermal expansion is left out, since in the learned potential PET-OMAD, which relaxes the structure in place of DFT, some modes change so steeply with strain that the approximation fails by 300 K, as it does near a soft mode or in a very anharmonic crystal.", "Taken at face value it gives a mean linear coefficient of −22.2 × 10⁻⁶/K.", "Without the expansion there are no totals, and the values at a fixed lattice aren't those of a real crystal.", "Halving that mesh moves the shifts at 0 and 300 K by 9 and 0 meV, and the slope by 0.02 meV/K.", "In a first supercell, of 80 atoms, a phonon branch came out imaginary or nearly so between the calculated wave vectors, so the run was repeated in one of 160 atoms, whose result this is.", "In the first supercell the gap's shifts at a fixed lattice, at 0 and 300 K, were −417 and −473 meV, with a slope of −0.399 meV/K, and may be far off.", "In VASP's runs for the vibrations, the gap between the wave vectors of the ground state's edges is 2.59 eV before any shift.", "The static permittivity comes out at about 270, but a soft vibration makes it too large to be sure of, so it isn't among the values."]}, "run_times": {"this_property": ["Our DFT code, r²SCAN single point (5 atoms, 128 k-points): 5 s on 4 vCPUs (AMD EPYC).", "Our DFT code, r²SCAN DFPT permittivity and Born charges with their ground state (5 atoms, 128 k-points, 128-point k-mesh for the density and further k-points of its own for the field's response): 10 s on 4 vCPUs (AMD EPYC).", "The learned potential PET-OMAD, relaxation, and quasi-harmonic phonons in supercells (5-atom unit cell): 80 s on 4 vCPUs (AMD EPYC).", "Our DFT code, r²SCAN single point with band energies, 4 runs (5 atoms, 128 k-points): from 6 s (bands at 6 k-points) to 10 s (bands at 20 k-points) on 4 vCPUs (AMD EPYC), summing to 34 s."]}}